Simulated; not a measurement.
{"material": "amorphous Ge₂₆Sb₁₇Se₅₇", "nominal_atomic_percent": {"Ge": 26.0, "Sb": 17.0, "Se": 57.0}, "how_its_cells_were_made": "A learned potential (a NEP) cooled 6 melts of about 100 atoms (starting temperature 1200 K) at 0.7 K/ps, under 0.3 GPa, and another, PET-MAD, annealed them. VASP, in r²SCAN+rVV10 without spin, then relaxed each glass's atoms and volume at 0 K. The melts were cooled under a load, which was chosen to bring six trial glasses near their measured densities. So fast a quench leaves more disorder than a real glass has, and the composition may really crystallise or unmix.", "cell": "Number 2 of 6. One cell's values scatter about the glass's.", "atoms_in_the_cell": {"Ge": 27, "Sb": 18, "Se": 59}, "structure": {"method": "A learned potential's quench, last relaxed in r²SCAN+rVV10 by our DFT code.", "cubic_cell_side_angstrom": 14.468, "positions_angstrom": {"Ge": [[9.38, 10.74, 13.59], [5.66, 8.13, 8.5], [7.51, 1.98, 9.03], [2.6, 12.79, 9.5], [9.91, 14.12, 4.54], [7.19, 5.97, 5.69], [13.52, 1.21, 7.92], [8.94, 3.24, 4.65], [9.6, 0.27, 7.82], [2.3, 14.25, 1.99], [4.64, 4.61, 10.42], [7.89, 6.92, 2.28], [12.24, 10.62, 3.02], [5.72, 7.25, 13.13], [1.7, 13.44, 12.87], [5.56, 12.06, 7.79], [13.0, 7.12, 2.78], [2.87, 9.93, 6.6], [9.97, 7.86, 6.62], [11.05, 8.67, 11.04], [9.77, 10.04, 3.57], [10.89, 2.44, 10.42], [7.92, 12.63, 1.5], [0.87, 7.31, 6.54], [1.06, 9.3, 9.5], [14.04, 6.86, 11.89], [3.58, 5.93, 13.82]], "Sb": [[0.1, 4.86, 5.48], [10.69, 5.65, 14.08], [10.87, 1.14, 2.55], [13.22, 14.16, 1.35], [8.24, 10.53, 9.78], [12.96, 10.02, 5.56], [9.45, 14.07, 14.08], [4.03, 6.29, 2.93], [2.07, 1.61, 6.42], [12.98, 13.32, 11.34], [1.83, 4.05, 12.97], [4.22, 1.16, 10.71], [3.75, 9.61, 0.69], [8.67, 2.96, 1.24], [5.06, 13.5, 4.51], [4.7, 0.87, 1.22], [1.97, 5.16, 10.26], [13.07, 5.46, 9.78]], "Se": [[2.29, 7.44, 0.83], [0.24, 5.45, 2.95], [11.41, 2.43, 8.04], [5.19, 1.51, 3.72], [12.62, 3.52, 11.56], [10.94, 3.07, 14.43], [8.48, 12.23, 3.89], [1.47, 11.56, 7.52], [4.76, 14.15, 7.09], [8.18, 8.23, 8.53], [2.75, 7.98, 8.09], [8.0, 10.26, 1.01], [13.47, 12.63, 3.42], [4.61, 11.3, 9.79], [0.12, 0.69, 12.34], [8.09, 5.4, 14.47], [8.8, 3.44, 10.64], [6.54, 5.05, 3.55], [1.6, 8.93, 4.84], [11.38, 2.88, 4.36], [4.8, 3.22, 12.35], [10.7, 6.54, 10.09], [12.52, 7.46, 5.11], [5.58, 8.29, 2.18], [7.48, 1.39, 14.03], [13.47, 13.47, 8.78], [5.32, 3.24, 8.62], [1.34, 12.49, 0.58], [10.86, 6.23, 2.17], [4.44, 4.48, 1.13], [5.18, 6.4, 6.8], [2.49, 13.17, 4.12], [11.29, 13.53, 6.33], [8.14, 12.45, 12.48], [14.16, 5.54, 13.84], [0.96, 2.39, 8.7], [11.41, 11.67, 14.17], [13.07, 9.01, 12.2], [6.57, 0.24, 10.55], [14.12, 1.01, 5.65], [13.73, 8.09, 8.21], [4.66, 9.46, 12.81], [8.28, 0.97, 5.76], [5.13, 10.37, 6.06], [1.34, 11.61, 11.41], [7.95, 12.12, 7.71], [5.5, 12.82, 1.43], [9.16, 8.64, 12.51], [3.98, 14.03, 12.85], [0.51, 1.4, 2.14], [13.58, 9.09, 1.65], [1.84, 7.53, 11.42], [6.06, 6.47, 10.69], [10.68, 0.19, 11.2], [8.18, 7.98, 4.9], [10.85, 10.61, 9.67], [2.46, 3.89, 5.21], [8.8, 4.6, 6.73], [10.4, 10.3, 6.09]]}}, "density": {"method": "The volume that VASP's r²SCAN+rVV10 gave after the learned potential's quench.", "known_error": "It was about 4% under the measured density in 32 chalcogenide glasses and films.", "g_per_cm3": 4.83}, "thermal_conductivity": {"method": "Calculated by the harmonic theory of Allen and Feldman, in r²SCAN+rVV10 without spin, by our plane-wave PAW DFT code. That relaxed the cell's atoms again at its volume, to 0.003 eV/Å, and found its force constants by perturbation theory, at 300 eV and Γ. They were interpolated to 4×4×4 wavevectors, with the long-ranged forces of the Born charges. A mode's diffusivity sums its couplings to the others by the heat flux, and we gave that sum's delta function a Gaussian's standard deviation of 0.36 meV, which is four spacings of the lower half of the modes. The modes have Bose–Einstein statistics, and the structure is frozen at every temperature. Anharmonicity, the long free paths of sound waves, any electrons' heat and a film's interfaces are left out.", "known_error": "It usually reads low, and it failed its check on changes. For about 35 chalcogenide glasses and films at room temperature, it gave a median of about 0.75 of the measured value, and 0.6 to 1.15 for eight in ten. Most bulk selenides read about 0.7, as did Ge₂Sb₂Te₅, the best-measured film, while one laboratory's films and two Te-rich glasses mostly read high. It followed the changes among bulk Ge–Ga–Se glasses, but among like tellurides it did worse than assuming none. Other temperatures are unchecked, and many such glasses soften or crystallise below 600 K.", "at_300_k_w_per_m_k": 0.163, "along_x_y_and_z_at_300_k_w_per_m_k": [0.17, 0.157, 0.163], "by_temperature_w_per_m_k": {"100 K": 0.147, "150 K": 0.156, "200 K": 0.16, "250 K": 0.162, "300 K": 0.163, "400 K": 0.164, "500 K": 0.165, "600 K": 0.165}}, "dielectric_response": {"method": "Perturbation theory in r²SCAN+rVV10 by our DFT code, on one shifted k-point, with the ions' part from the harmonic modes at Γ. One soft mode can dominate that part in a cell.", "known_error": "These weren't checked against measurements, and defect levels in a quenched cell's gap can inflate them. In 99 chalcogenide cells the electronic constant was a median 6% above that of a method in VASP, and the static one 9%. In this cell, the program warned that the k-points may be too few for this response.", "electronic_dielectric_constant": 9.78, "static_dielectric_constant": 20.0, "mean_born_charges_e": {"Ge": 2.31, "Sb": 2.49, "Se": -1.82}}, "run_times": ["r²SCAN+rVV10 relaxation, perturbation theory with a field and Allen–Feldman sums in our DFT code (104 atoms): 1,185 s on 16 vCPUs (AMD EPYC)."]}